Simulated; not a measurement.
{"material": "amorphous Al₇₂B₂₈ oxynitride with 36% N", "nominal_atomic_percent": {"Al": 31.7, "B": 12.33, "N": 20.15, "O": 35.82}, "how_its_cells_were_made": "The learned potential PET-MAD-S 1.6 cooled 6 melts of about 100 atoms (starting temperature 3200 to 3900 K) at 89 to 110 K/ps, with its pressure corrected to DFT's, to 45% of their starting temperature, and then to 300 K in a few ps. VASP, in r²SCAN+rVV10 without spin, then relaxed each glass's atoms and volume at 0 K. Springs kept the hot anions from pairing. So fast a quench leaves more disorder than a real glass has, and the composition may really crystallise or unmix.", "caution": "Some of these results are doubtful; see the notes after them.", "cell": "Number 5 of 6. One cell's values scatter about the glass's.", "atoms_in_the_cell": {"Al": 31, "B": 13, "N": 20, "O": 36}, "structure": {"method": "A learned potential's quench, last relaxed in r²SCAN+rVV10 by our DFT code.", "cubic_cell_side_angstrom": 10.145, "positions_angstrom": {"Al": [[0.78, 0.17, 7.03], [3.4, 0.73, 4.75], [9.42, 9.51, 4.32], [6.74, 2.03, 7.52], [6.41, 1.62, 4.94], [9.45, 2.25, 5.82], [4.75, 6.02, 3.34], [0.1, 5.04, 4.89], [2.59, 0.16, 9.74], [5.98, 5.06, 7.73], [8.36, 9.22, 1.79], [8.24, 0.65, 9.79], [7.52, 7.0, 9.99], [10.1, 8.35, 9.18], [0.09, 3.18, 8.7], [7.92, 6.63, 2.64], [4.27, 3.55, 5.65], [6.11, 4.06, 10.13], [7.64, 4.57, 4.93], [5.96, 7.16, 5.98], [2.52, 7.3, 1.04], [10.02, 5.55, 10.02], [7.49, 1.81, 2.55], [2.32, 4.04, 3.97], [4.99, 7.21, 9.11], [5.46, 0.13, 9.23], [6.19, 9.13, 4.04], [9.03, 3.2, 1.02], [8.64, 6.05, 7.35], [7.88, 9.09, 7.3], [1.46, 9.68, 2.38]], "B": [[1.17, 7.18, 3.67], [3.52, 4.47, 1.45], [2.23, 2.4, 1.66], [2.21, 6.6, 8.89], [5.9, 8.56, 1.22], [3.25, 0.03, 7.22], [6.72, 4.03, 2.65], [10.12, 7.87, 5.78], [1.8, 4.7, 7.22], [0.26, 2.14, 3.34], [3.8, 9.45, 2.19], [4.08, 2.45, 0.21], [3.75, 5.96, 7.22]], "N": [[6.21, 5.82, 9.43], [7.15, 7.84, 1.42], [9.56, 9.17, 6.36], [8.48, 7.6, 8.43], [5.16, 9.13, 2.33], [2.82, 9.21, 1.06], [5.57, 8.65, 9.97], [2.78, 1.83, 0.45], [2.42, 0.11, 6.18], [7.21, 3.47, 1.41], [2.6, 3.68, 2.18], [6.75, 3.23, 3.86], [7.05, 5.65, 6.33], [4.75, 6.94, 7.32], [2.36, 6.04, 7.58], [0.62, 8.14, 4.57], [1.06, 6.92, 9.75], [3.85, 0.03, 8.38], [4.36, 3.86, 0.48], [7.11, 0.4, 8.35]], "O": [[1.34, 1.55, 2.44], [6.6, 3.5, 8.45], [7.79, 1.74, 6.11], [10.05, 1.19, 4.5], [0.1, 1.82, 7.32], [3.2, 2.49, 4.74], [9.31, 4.86, 8.48], [7.49, 0.59, 1.25], [8.7, 5.54, 3.85], [3.01, 9.91, 3.31], [4.3, 4.63, 7.06], [8.76, 6.1, 0.97], [9.22, 2.3, 2.51], [1.5, 7.7, 2.44], [6.76, 8.71, 6.0], [1.13, 9.68, 8.71], [0.31, 3.97, 0.4], [1.36, 5.84, 3.88], [9.07, 2.17, 9.69], [4.01, 4.83, 4.41], [5.36, 7.35, 4.32], [5.47, 2.44, 6.29], [9.08, 3.97, 5.79], [3.35, 6.88, 9.63], [1.62, 3.82, 8.21], [5.12, 0.35, 4.8], [8.02, 8.35, 3.63], [9.87, 6.55, 6.16], [3.66, 5.93, 1.88], [5.19, 1.72, 9.96], [1.62, 4.42, 5.89], [9.87, 9.68, 2.57], [6.36, 5.41, 2.75], [9.21, 9.38, 0.13], [7.34, 0.55, 3.81], [0.62, 3.39, 3.94]]}}, "density": {"method": "The volume that VASP's r²SCAN+rVV10 gave after the learned potential's quench.", "known_error": "It was 4% from the measured density (root mean square) in 45 oxide glasses and dense films.", "g_per_cm3": 2.92}, "thermal_conductivity": {"method": "Calculated by the harmonic theory of Allen and Feldman, in r²SCAN+rVV10 without spin, by our plane-wave PAW DFT code. That relaxed the cell's atoms again at its volume, to 0.003 eV/Å, and found its force constants by perturbation theory, at 500 eV and Γ. They were interpolated to 4×4×4 wavevectors, with the long-ranged forces of the Born charges. A mode's diffusivity sums its couplings to the others by the heat flux, and we gave that sum's delta function a Gaussian's standard deviation of 1.7 meV, which is four spacings of the lower half of the modes. The modes have Bose–Einstein statistics, and the structure is frozen at every temperature. Anharmonicity, the long free paths of sound waves, any electrons' heat and a film's interfaces are left out.", "known_error": "It usually reads low, and it failed its check on films. For about 55 bulk oxide glasses at room temperature, it gave a median 0.8 of the measured value, and 0.65 to 1.1 for eight in ten. About a quarter of those were measured as diffusivities, which we multiplied by our own heat capacities. For 19 oxide and nitride films the median was 0.8 too, but that range was 0.5 to 1.6, and it predicted the changes between one laboratory's films no better than assuming none. In–Zn and In–Ga–Zn oxides read 0.45 to 0.75, and no oxide of Hf or Zr could be checked. Other temperatures are nearly unchecked, and the cold values can be much lower still, as Si₃N₄'s was at 100 K.", "at_300_k_w_per_m_k": 1.32, "along_x_y_and_z_at_300_k_w_per_m_k": [1.25, 1.29, 1.43], "by_temperature_w_per_m_k": {"100 K": 0.5, "150 K": 0.798, "200 K": 1.03, "250 K": 1.2, "300 K": 1.32, "400 K": 1.49, "500 K": 1.58, "600 K": 1.64}}, "dielectric_response": {"method": "Perturbation theory in r²SCAN+rVV10 by our DFT code, on a shifted 2×2×2 mesh, with the ions' part from the harmonic modes at Γ. One soft mode can dominate that part in a cell.", "known_error": "These weren't themselves checked against measurements. In 356 oxide cells both constants were a median 2% above those of a method in VASP, whose static constant erred by about 25% against measured oxides. That one was 1.6 to 1.8 times too high for five of nine films with much La or Zr, and only 0.4 to 0.6 of the four highest measured constants, those of Nb₂O₅, SrTa₂O₆, LaLuO₃ and a bismuth borate.", "electronic_dielectric_constant": 3.19, "static_dielectric_constant": 8.12, "mean_born_charges_e": {"Al": 2.77, "B": 1.99, "N": -2.14, "O": -1.91}}, "notes_on_the_results": {"caution": ["In this cell, as last relaxed in r²SCAN+rVV10 by our DFT code, boron has only two neighbours within 2 Å at 1 of 13 sites. The learned potential's fast quench often leaves such atoms, which a real glass needn't have. In r²SCAN+rVV10, cells with them typically have a harmonic mode at 1,800 to 2,100 cm⁻¹, which cells without them lack."]}, "run_times": ["r²SCAN+rVV10 relaxation, perturbation theory with a field and Allen–Feldman sums in our DFT code (100 atoms): 353 s on 16 vCPUs (AMD EPYC)."]}